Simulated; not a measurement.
{"formula": "Sc4AuAl12", "space_group": "Im-3m", "property": "electric field gradients and quadrupole couplings", "method": {"name": "r²SCAN", "program": "dft", "known_error": "In our tests on 74 crystals, 83 quadrupole couplings of various elements lay typically 10% from the measured ones, and within 25% four times in five, though small ones can be far off."}, "notes": ["The gradients are for atoms at rest. Vzz is the tensor's principal value of largest size. A coupling is the size of eQVzz/h, for the isotope's tabulated quadrupole moment Q (Stone, IAEA, INDC(NDS)-0833, 2021). A site's number counts its element's sites in the structure's order.", "Spin–orbit coupling is left out, which can move the gradients at and beside Au. In our tests it moved some heavy elements' by next to nothing, and Bi's in Bi₂Se₃ by over half."], "caution": "Some of these results are doubtful; see the notes after them.", "values": {"sites": {"Sc": {"Vzz_1e21_V_per_m2": 3.09, "asymmetry": 0.0, "isotope": "45Sc", "quadrupole_coupling_size_MHz": 16.4, "highest_NQR_line_MHz": 3.52}, "Au": {"Vzz_1e21_V_per_m2": 0.0}, "Al1": {"Vzz_1e21_V_per_m2": 1.35, "asymmetry": 0.0, "Vzz_axis": "along ⟨100⟩", "isotope": "27Al", "quadrupole_coupling_size_MHz": 4.8, "highest_NQR_line_MHz": 1.44}, "Al2": {"Vzz_1e21_V_per_m2": 0.4, "asymmetry": 0.0, "Vzz_axis": "along ⟨100⟩ (towards a neighbouring Au)", "isotope": "27Al", "quadrupole_coupling_size_MHz": 1.4, "highest_NQR_line_MHz": 0.42}}}, "structure": {"cell": {"a": 8.418}, "sites": [["Sc", "8c", 0.25, 0.25, 0.25], ["Au", "2a", 0, 0, 0], ["Al", "12d", 0.25, 0, 0.5], ["Al", "12e", 0.2987, 0, 0]], "relaxed_in": "r²SCAN", "starting_structure": "a calculated one from the Alexandria database"}, "ground_state": {"method": "r²SCAN", "program": "dft", "energy_above_hull_meV_per_atom": 64, "magnetic_order": "none"}, "notes_on_the_results": {"notes": ["By Löwdin's projections, Al1's p orbital along the axis of Vzz holds 0.66 electrons, and the two across it 0.81 each on average; Al2's p orbital along the axis of Vzz holds 0.78 electrons, and the two across it 0.80 each on average. These counts move charge from anions to cations, so they compare only between sites with like neighbours, and to about 0.03 electron. In our tests an imbalance of under 0.2 electron followed the gradient poorly.", "At Sc, a coarser mesh of k-points may change the gradient by up to a quarter, or by 0.04 × 10²¹ V/m² where it is small."]}, "run_times": {"this_property": ["r²SCAN single point with electric field gradients (17 atoms, 9×9×9 k-mesh): 6 s on 16 vCPUs (AMD EPYC).", "r²SCAN single point with electric field gradients (17 atoms, 7×7×7 k-mesh): 10 s on 4 vCPUs (AMD EPYC).", "r²SCAN single point (17 atoms, 7×7×7 k-mesh): 13 s on 4 vCPUs (AMD EPYC).", "Together these used 3.1 vCPU-minutes."]}}